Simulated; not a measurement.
{"formula": "Fr2KI3", "space_group": "P-3m1", "property": "refractive index and optical absorption", "method": {"name": "r²SCAN with spin–orbit coupling, by independent particles, with the shift that would give HSE06's gap without the coupling, and without excitons, local fields or phonons", "program": "dft", "known_error": "In our tests it missed 15 measured gaps of compounds of Tl, Pb or Bi by 0.4 eV on average, mostly too low, and eight refractive indices were 4% too high."}, "notes": ["Each transition is smeared by 0.1 eV, which limits how well an onset is placed.", "The onsets rest on HSE06's gap, which is too narrow in such halides, and leave out excitons, which lower a real edge and so take back part of that error. In our tests on five, that gap lay from 1.5 eV under the measured edge of absorption to 0.3 above it.", "The remaining notes are on the crystal's structure and ground state.", "Nearly all the compounds of Fr from which the hull is built are copies of like elements' compounds, so a missing competing phase is likelier than usual.", "The gap of a halide in r²SCAN+rVV10 is typically 25 to 35% too narrow, by our tests.", "With spin–orbit coupling a gap in r²SCAN+rVV10 is usually too narrow, so it needn't be nearer the real one than the gap without."], "values": {"refractive_index_at_long_wavelengths": 1.73, "electronic_permittivity": 3.01, "refractive_index_at_589_nm": 1.77, "refractive_index_at_589_nm_by_polarisation": {"across c": 1.77, "along c": 1.78}, "birefringence_at_long_wavelengths": 0.01, "birefringence_at_589_nm": 0.012, "abbe_number": 25, "onset_of_direct_absorption_at_1_per_μm_eV": 4.31, "onset_above_band_gap_eV": 0.04, "onset_of_direct_absorption_at_10_per_μm_eV": 5.15, "direct_absorption_at_589_nm_per_μm": 0, "efficiency_of_an_ideal_solar_cell_0.5_μm_thick_by_direct_absorption_percent": 0.0}, "structure": {"cell": {"a": 5.276, "c": 13.342}, "sites": [["Fr", "2d", "1/3", "2/3", 0.3196], ["K", "1a", 0, 0, 0], ["I", "1b", 0, 0, 0.5], ["I", "2d", "1/3", "2/3", 0.8612]], "relaxed_in": "r²SCAN+rVV10", "starting_structure": "a guess, made by putting other elements into another crystal's structure, with its cell estimated from like compounds, by learned potentials and a fit to DFT's volumes"}, "ground_state": {"method": "r²SCAN+rVV10", "program": "dft", "energy_above_hull_meV_per_atom": 47, "magnetic_order": "none"}, "notes_on_the_results": {"notes": ["Every transition is moved up by 0.41 eV, which without the coupling would make the least direct gap 4.59 eV, as in HSE06. The coupling narrows r²SCAN's least direct gap by 0.32 eV, to 3.86 eV, which the shift makes 4.27 eV. It narrows r²SCAN's band gap by 0.32 eV, and the same change turns the 4.59 eV in HSE06 into 4.27 eV.", "The polarisations' onsets lie close together: their spread, from where one reaches 1 per μm to where all do, is 0.04 eV.", "Up to 11 eV, the mean ε₂, smoothed by 0.1 eV, has a peak of 4.4 at 8.2 eV.", "Without the coupling, by the same functional and shift, absorption would reach 1 per μm at 4.62 eV, which is 0.03 eV above its band gap of 4.59 eV; the index at 589 nm would be 1.77; the Abbe number would be 26.5; a film's efficiency would be 0.0%."]}, "run_times": {"this_property": ["r²SCAN single point, 2 runs (6 atoms): 12 s (36 k-points) and 17 s (144 k-points) on 4 vCPUs (Intel Xeon).", "r²SCAN single point with band energies, 2 runs (6 atoms, 36 k-points): 10 s (bands at 4 k-points) and 16 s (bands at 48 k-points) on 4 vCPUs.", "HSE06 single point with band energies (6 atoms, 36 k-points, bands at 3 k-points): 22 s on 16 vCPUs (Intel Xeon).", "r²SCAN+SOC single point with band energies (6 atoms, 36 k-points, with a search for the band edges over many further k-points): 1.9 min on 16 vCPUs (Intel Xeon).", "r²SCAN+SOC single point with independent-particle optics (6 atoms, 50 k-points, 3,200-point k-mesh for the optics, 104 empty bands): 34 min on 16 vCPUs (Intel Xeon).", "r²SCAN single point with independent-particle optics (6 atoms, 50 k-points, 3,200-point k-mesh for the optics, 52 empty bands): 1.7 min on 16 vCPUs (Intel Xeon).", "r²SCAN single point with independent-particle optics (6 atoms, 81 k-points, 52 empty bands, k·p interpolation between the k-points): 4.7 min on 4 vCPUs (Intel Xeon).", "Together these used 11 vCPU-hours."]}}